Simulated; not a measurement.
{"formula": "KSeF6", "space_group": "R-3m", "property": "band gap", "method": {"name": "HSE06, without phonons or spin–orbit coupling", "program": "dft", "known_error": "We have no test on such magnets, and in our tests on 44 magnetic insulators of 3d metals HSE06 missed the measured gap by 0.7 eV on average."}, "notes": ["Whether the gap is direct is judged in the zone of the magnetic cell, which is 4 times as large as the crystal's primitive cell and folds its bands.", "The remaining notes are on the crystal's structure and ground state.", "r²SCAN can choose the wrong magnetic order, or give one to a crystal that really has none."], "values": {"band_gap_eV": 1.74, "gap_type": "direct", "least_direct_gap_eV": 1.74, "sizes_of_the_largest_moments_within_atomic_spheres_μB": {"Se": 0.16, "F": 0.13}}, "structure": {"cell": {"a": 7.516, "c": 7.235}, "sites": [["K", "3a", 0, 0, 0], ["Se", "3b", 0, 0, 0.5], ["F", "18h", 0.1133, 0.8867, 0.6493]], "relaxed_in": "r²SCAN", "starting_structure": "a calculated one from the Alexandria database"}, "ground_state": {"method": "r²SCAN", "program": "dft", "energy_above_hull_meV_per_atom": 48, "band_gap_eV": 0.73, "magnetic_order": "antiferromagnetic"}, "run_times": {"this_property": ["HSE06 single point with band energies (32 atoms, 25 k-points, bands at 3 k-points, spin-polarised): 2.5 min on 16 vCPUs (Intel Xeon)."]}}